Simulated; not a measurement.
{"formula": "SrMgSnSe4", "space_group": "Fdd2", "property": "the gap and the moments in a hybrid functional", "method": {"name": "a hybrid functional, starting from the crystal as relaxed in r²SCAN+rVV10", "program": "dft", "settings": {"hybrid": "B3LYP"}, "run_in": "B3LYP", "as_run": ["The DFT code calculated the crystal as relaxed in r²SCAN+rVV10, with no atom moved, in B3LYP, which has 20% exact exchange at every range, with parameters fitted to molecules."], "in_general": "Bands and any moments are made self-consistent in the hybrid from the ground state's magnetic order, with atoms held and without spin–orbit coupling. The less a crystal screens, the more exact exchange it needs. In our tests against 125 nonmagnetic solids' measured gaps, HSE06 was mostly nearer where PBE0 gave under 5 eV, which averaged 0.5 too wide. PBE0 was nearer above. Beyond 6.5 eV both fell short. The DFT code gives the levels and the moments, and our own scripts find the band edges among them."}, "notes": ["The DFT code calculated the crystal as relaxed in r²SCAN+rVV10, with no atom moved, in B3LYP, which has 20% exact exchange at every range, with parameters fitted to molecules."], "values": {"band_gap_by_B3LYP_in_eV": 3.18}, "structure": {"cell": {"a": 21.787, "b": 21.918, "c": 13.425}, "sites": [["Sr", "8a", 0, 0, 0], ["Sr", "8a", 0, 0, 0.496], ["Sr", "16b", 0.0018, 0.2473, 0.9976], ["Mg", "16b", 0.0732, 0.3745, 0.283], ["Mg", "16b", 0.1126, 0.3764, 0.7501], ["Sn", "16b", 0.0693, 0.1252, 0.2067], ["Sn", "16b", 0.1151, 0.1246, 0.7473], ["Se", "16b", 0.0319, 0.1232, 0.8767], ["Se", "16b", 0.0328, 0.3758, 0.6137], ["Se", "16b", 0.037, 0.3743, 0.1026], ["Se", "16b", 0.0389, 0.1268, 0.3875], ["Se", "16b", 0.1231, 0.2147, 0.6286], ["Se", "16b", 0.1236, 0.0365, 0.6249], ["Se", "16b", 0.124, 0.0348, 0.1288], ["Se", "16b", 0.1241, 0.2146, 0.1257]], "relaxed_in": "r²SCAN+rVV10", "starting_structure": "a measured one from the Crystallography Open Database"}, "notes_on_the_results": {"notes": ["Band gap (B3LYP): 3.18 eV, direct, at Γ. r²SCAN+rVV10's own gap is 2.40 eV, and direct."]}, "run_times": {"this_calculation": ["B3LYP single point with band energies (56 atoms, 4 k-points, bands at 3 k-points): 3.9 min on 32 vCPUs (AMD EPYC)."]}}